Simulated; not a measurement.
{"formula": "Ca8Pt2Sn", "space_group": "C2/m", "property": "optical response and colour of a metal", "method": {"name": "r²SCAN", "program": "dft", "known_error": "In our tests on 21 metals, its reflectance near 633 nm missed the measured one by 4 percentage points in the median, but by 19 to 28 in copper, TiN and AuAl₂, and in an earlier test by 38 in VN."}, "notes": ["The spectrum is that of independent particles, without local fields or spin–orbit coupling. The free electrons' damping isn't calculated, but taken as 0.1 eV. The transitions between bands are smeared by 0.1 eV, and their lifetimes, which would smooth peaks and dips, are left out.", "A reflectance is a flat surface's at normal incidence, and the colour is that of its mirror reflection in daylight. They and ε are means over polarisations. The film is free-standing and has that mean ε, and the sunlight is AM1.5G. The sphere is far smaller than the wavelength, and a value for a range is a mean over photon energy.", "The lowest plasmon is taken as the first energy at which ε₁ rises through zero with an ε₂ under 2, or under 5 if that zero is sharp. The strongest peak of energy loss can lie far higher. Over 8 eV ε₁ often grazes zero, so the plasmon can be many eV wide, and another zero could have counted. Its energy hasn't been tested against measurement."], "structure": {"cell": {"a": 9.193, "b": 13.427, "c": 5.585, "beta": 103.32}, "sites": [["Ca", "4g", 0, 0.2448, 0], ["Ca", "4i", 0.3767, 0, 0.1992], ["Ca", "8j", 0.1934, 0.1342, 0.5792], ["Pt", "4h", 0, 0.3166, 0.5], ["Sn", "2a", 0, 0, 0]], "relaxed_in": "r²SCAN", "starting_structure": "a calculated one from the Alexandria database"}, "values": {"unscreened_plasma_energy_of_free_electrons_eV": 2.41, "least_unscreened_plasma_energy_over_polarisations_eV": 1.81, "polarisation_of_plasmon_and_onset": "in the direction in which the crystal conducts best", "lowest_plasmon_eV": 10.19, "interband_onset_eV": null, "reflectance_percent": {"450 nm": 44, "550 nm": 53, "633 nm": 54, "650 nm": 54}, "permittivity_at_633_nm": {"ε1": -3.7, "ε2": 13}, "interband_ε2": {"0.5 eV": 35, "0.75 eV": 36, "1 eV": 28, "1.25 eV": 26, "1.5 eV": 19, "2 eV": 13, "3 eV": 5.9, "5 eV": 4.7}, "plasmonic_quality_−ε1/ε2_at_633_nm": 0.29, "colour_CIELAB": {"L*": 77, "a*": -1, "b*": 9, "C*": 9}, "sunlight_absorbed_by_an_opaque_piece_percent": 45, "daylight_through_a_10_nm_film_percent": 40, "width_of_hyperbolic_range_eV": 0.0, "absorption_of_a_small_sphere_in_water_um2_per_um3": {"400 to 700 nm": 32, "700 to 1350 nm": 6.8}, "mean_interband_ε2_from_800_to_2500_nm": 29}, "ground_state": {"method": "r²SCAN", "program": "dft", "energy_above_hull_meV_per_atom": 68, "magnetic_order": "none"}, "notes_on_the_results": {"notes": ["The free electrons' plasma energy is 2.41 eV (2.9 at 27° from a, 2.4 at 40° from c and 1.8 along b). The plasmon is given for light polarised in the direction in which the crystal conducts best. That polarisation's ε₁ first rises through zero at 0.60 eV, but with an ε₂ of 35 that is too damped to count as a plasmon. The lowest zero that is sharp, or has little loss, is the plasmon at 10.19 eV.", "For light polarised in the direction in which the crystal conducts best, the ε₂ of the transitions between bands is already over 1 at 0.3 eV, the lowest energy that is looked at, so no onset is given. A clear window, in which it stays under 1 just above the plasmon, is looked for only where the plasmon lies under 5 eV.", "At 633 nm, depending on the polarisation, the reflectance runs from 50 to 57%, a contrast of 7 points.", "The absorption of a small sphere of it in water has no strong, clear peak between 0.5 and 5 eV, but rises to 81 μm² per μm³ by 5 eV. The sphere's plasmon needs ε₁ near −3.5 and a small ε₂.", "From 3.58 eV to 4.82 eV, ε₁ is negative for one polarisation and positive for another, and that is the widest of several such stretches. But to count as hyperbolic it has to be larger in size than ε₂ in both, and no such range is 0.05 eV wide. Within that stretch it comes nearest at 4.08 eV, where ε is −2.0 + 4.3i at 6° from c and 1.2 + 4.8i nearly perpendicular to the bc plane."]}, "run_times": {"this_property": ["r²SCAN single point with independent-particle optics (11 atoms, 200 k-points, 100-point k-mesh for the optics, 207 bands, k·p interpolation between the k-points): 79 s on 16 vCPUs (AMD EPYC)."]}}